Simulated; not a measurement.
{"formula": "CsV4S8", "space_group": "C2", "property": "electric field gradients and quadrupole couplings", "method": {"name": "r²SCAN", "program": "dft", "known_error": "In our tests on 74 crystals, none a known magnet or with a U, 83 quadrupole couplings lay typically 10% from the measured ones, but small ones can be far off, and in four salts with nearly degenerate d orbitals Fe's Mössbauer splittings were mostly 1.6 to 3 times too large."}, "notes": ["The gradients are for atoms at rest. Vzz is the tensor's principal value of largest size. A coupling is the size of eQVzz/h, for the isotope's tabulated quadrupole moment Q (Stone, IAEA, INDC(NDS)-0833, 2021). A site's number counts its element's sites in the structure's order.", "The gradients are those of the magnetic state, whose order, uneven filling of the orbitals or slight distortion can give a site a gradient or an asymmetry that the structure's symmetry forbids. Where it makes a site's atoms differ, the largest is given. An NQR line leaves out the hyperfine field of that order, which would split it.", "The remaining notes are on the crystal's structure and ground state.", "r²SCAN can choose the wrong magnetic order, or give one to a crystal that really has none."], "caution": "Some of these results are doubtful; see the notes after them.", "structure": {"cell": {"a": 11.599, "b": 6.67, "c": 9.542, "beta": 114.41}, "sites": [["Cs", "2a", 0, 0, 0], ["V", "2b", 0, 0.4563, 0.5], ["V", "2b", 0, 0.9139, 0.5], ["V", "4c", 0.2373, 0.6893, 0.5129], ["S", "4c", 0.0255, 0.6836, 0.3288], ["S", "4c", 0.0374, 0.1851, 0.3545], ["S", "4c", 0.2198, 0.4241, 0.6586], ["S", "4c", 0.2208, 0.9351, 0.6638]], "relaxed_in": "r²SCAN", "starting_structure": "a calculated one from the Alexandria database"}, "values": {"sites": {"Cs": {"Vzz_1e21_V_per_m2": -9.63, "asymmetry": 0.0, "isotope": "133Cs", "quadrupole_coupling_size_MHz": 0.799, "highest_NQR_line_MHz": 0.171}, "V1": {"Vzz_1e21_V_per_m2": 2.85, "asymmetry": 0.93, "Vzz_axis": "along a", "isotope": "51V", "quadrupole_coupling_size_MHz": 3.58, "highest_NQR_line_MHz": 0.695}, "V2": {"Vzz_1e21_V_per_m2": -2.52, "asymmetry": 0.94, "Vzz_axis": "at 57° to its shortest bond (to S)", "isotope": "51V", "quadrupole_coupling_size_MHz": 3.16, "highest_NQR_line_MHz": 0.613}, "V3": {"Vzz_1e21_V_per_m2": 4.0, "asymmetry": 0.41, "Vzz_axis": "at 37° to its shortest bond (to S)", "isotope": "51V", "quadrupole_coupling_size_MHz": 5.02, "highest_NQR_line_MHz": 1.06}, "S1": {"Vzz_1e21_V_per_m2": -3.74, "asymmetry": 0.29, "isotope": "33S", "quadrupole_coupling_size_MHz": 6.28, "highest_NQR_line_MHz": 3.18}, "S2": {"Vzz_1e21_V_per_m2": -3.84, "asymmetry": 0.08, "isotope": "33S", "quadrupole_coupling_size_MHz": 6.44, "highest_NQR_line_MHz": 3.22}, "S3": {"Vzz_1e21_V_per_m2": -3.18, "asymmetry": 0.32, "isotope": "33S", "quadrupole_coupling_size_MHz": 5.34, "highest_NQR_line_MHz": 2.71}, "S4": {"Vzz_1e21_V_per_m2": -3.85, "asymmetry": 0.77, "isotope": "33S", "quadrupole_coupling_size_MHz": 6.47, "highest_NQR_line_MHz": 3.54}}}, "ground_state": {"method": "r²SCAN", "program": "dft", "energy_above_hull_meV_per_atom": 0, "magnetic_order": "ferromagnetic", "kind_of_order_is_decided_in_this_method": false}, "notes_on_the_results": {"notes": ["By Löwdin's projections, V1's d orbitals hold 3.70 electrons, and dxy + dx²−y² − (dxz + dyz)/2 − dz² is +0.15, with z along the axis of Vzz; V2's d orbitals hold 3.70 electrons, and dxy + dx²−y² − (dxz + dyz)/2 − dz² is −0.10, with z along the axis of Vzz; V3's d orbitals hold 3.69 electrons, and dxy + dx²−y² − (dxz + dyz)/2 − dz² is +0.19, with z along the axis of Vzz. These counts move charge from anions to cations, so they compare only between sites with like neighbours, and to about 0.03 electron. A positive imbalance makes Vzz more positive, but uneven p orbitals, which aren't counted, often outweigh it.", "Where the asymmetry is near 1, Vzz's sign and axis say little.", "The remaining notes are on the crystal's structure and ground state.", "The crystal's relaxation began in space group R-3m with 13 atoms in the primitive cell, and didn't keep that symmetry.", "The magnetic order is undecided, since an order that lay near or below parallel spins in rougher runs has no final run on this structure.", "Calculated moments can open a gap as narrow as this crystal's in one that is really a metal, as r²SCAN's do in TaSe₂, though a real gap may also be wider."]}, "run_times": {"this_property": ["r²SCAN single point with electric field gradients (26 atoms, 72 k-points, spin-polarised): 3.1 min on 4 vCPUs (AMD EPYC).", "r²SCAN single point (26 atoms, 72 k-points, spin-polarised): 18 min on 4 vCPUs (Intel Xeon).", "Together these used 85 vCPU-minutes."]}}